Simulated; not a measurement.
{"formula": "ZnGeO3", "space_group": "R-3", "property": "point defect", "of": {"defect": "Sb on Ge's site"}, "method": {"name": "HSE06 supercell at one k-point, with the atoms held where r²SCAN left them after a search in PBEsol, and corrected for its size", "program": "VASP 6.6.1, with our DFT code for the band gap and the permittivities, and pydefect 0.10.1 for the correction", "known_error": "Twenty donors' levels were 0.13 eV from measured ones on average, but the eight deeper than 0.1 eV were 0.3 off and the worst 1.2."}, "notes": ["Charges from +1 to −1 were calculated, in a supercell of 80 atoms whose images lie 9.9 Å apart. There, at one mean-value k-point, away from Γ, VASP relaxed nine defect structures with PBEsol, and then, with r²SCAN, the best at each charge that the defect held. A relaxation stops, often at its first step in the second functional, once it is predicted to gain under 4 meV more in the first or 8 meV in the second, and that gain is counted. One that runs out of steps may have up to 50 meV left. The size correction (after Kumagai and Oba) uses a static permittivity of 11.9 to 18.6 by axis.", "Only the nearest neighbours are listed, so longer bonds may be left out.", "The remaining notes are on the crystal's structure and ground state.", "The gap in r²SCAN is typically 20 to 30% too narrow, by our tests."], "caution": "Some of these results are doubtful; see the notes after them.", "structure": {"cell": {"a": 4.966, "c": 13.852}, "sites": [["Zn", "6c", 0, 0, 0.1326], ["Ge", "6c", 0, 0, 0.3437], ["O", "18f", 0.015, 0.3765, 0.9237]], "relaxed_in": "r²SCAN", "starting_structure": "a calculated one from the Materials Project"}, "values": {"host_band_gap_eV": 4.42, "stable_charges": [1, 0], "further_charges_may_be_stable": true, "transition_levels": [{"charges": "+1/0", "above_valence_band_eV": 4.4, "below_conduction_band_eV": 0.02, "kind": "shallow donor"}]}, "ground_state": {"method": "r²SCAN", "program": "our DFT code", "energy_above_hull_meV_per_atom": 16, "magnetic_order": "none"}, "notes_on_the_results": {"notes": ["VASP then ran HSE06 on four of the defect's structures and on the perfect cell, with the atoms held. Those are the states that were stable in r²SCAN or might become so, and the hybrid hasn't tested any other charge. The valence-band top is the perfect cell's highest level, moved by r²SCAN's step from its k-point to the true top, and the gap of 4.4 eV is HSE06's by our DFT code.", "As the Fermi level rises through the gap, the defect's charge goes from +1 to 0. (+1/0) is shallow: no deeper state of its electron was found, and a hydrogen-like model with a calculated band mass of 0.26 free-electron masses binds it by roughly 0.019 eV. No negative state was found to be stable in the gap (but no starting structure put a second electron into the first one's distortion).", "Counting from the valence-band top, the study from r²SCAN's energies, in the same gap, has (+1/0) at 4.28 eV. That study's energy at a charge of 0 isn't plain r²SCAN's, whose self-interaction tends to spread a carrier. The trapped electron's energy is taken from its orbital, as calculated in the same structure without that carrier. Not all of that study's levels are settled.", "At a charge of +1, it has 6 O at 1.95 to 2.00 Å, where Ge had 6 O at 1.87 to 1.93 Å.", "A shallow level's depth isn't the hybrid's own, since the model takes its mass and permittivity from the study in r²SCAN. HSE06 often makes so wide a gap too narrow, by a few tenths of an eV or, in the widest, by over 2 eV, so levels may lie further from one edge or both than is given, and one just inside the true gap may be missed.", "The remaining notes are on the crystal's structure and ground state.", "Learned potentials relaxed some other structures of this formula and put them higher, and DFT didn't calculate them, so one may still be lower."]}, "run_times": {"this_property": ["Our DFT code, r²SCAN single point (10 atoms, 98 k-points): 5 s on 4 vCPUs (Intel Xeon 6975P-C).", "Our DFT code, HSE06 single point with band energies (10 atoms, 4×4×4 k-mesh, bands at 1 k-point): 23 s on 16 vCPUs (AMD EPYC).", "Our DFT code, r²SCAN single point with band energies (10 atoms, 6×6×6 k-mesh, bands at 4 k-points): 7 s on 4 vCPUs (Intel Xeon Platinum 8175M).", "Our DFT code, r²SCAN DFPT Γ-point phonons, permittivity and Born charges with their ground state (10 atoms, 98 k-points, further k-points of its own for the field's response): 24 s on 4 vCPUs (AMD EPYC).", "pydefect, finite-size charge corrections, 16 runs: 2 to 4 s each on 4 vCPUs (AMD EPYC), summing to 45 s.", "Its runs, timed or not, include those on the perfect crystal, and the semilocal search for the defect's structures."]}}